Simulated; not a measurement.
{"step": "SiH2F* → SiH2* + F*", "face": "tetragonal MoSi₂(112)", "about": "Part of a network of reactions for the thermal atomic layer deposition of MoSi2 on itself. The slab was cut from the crystal at rev-vdW-DF2's lattice (a = 3.215, c = 7.867 Å), and is 8.3 Å thick, with its lowest 57% of atoms held and Si outermost. In rev-vdW-DF2 it had the lowest surface energy of 19 endings of 9 low-index faces that aren't polar, each in its smallest cell, at chemical potentials midway between those of the film's equilibria with its two neighbouring solids. In rev-vdW-DF2's tests of this slab with Cl, CO and an adatom, a finer k-mesh than the energies' moved an energy of adsorption by up to 0.02 eV (1.8%), a wider cell (where the site was the same) by 0.03 eV (2.3%), and more held layers by 0.09 eV (7.4%), where the percentages are of those energies' mean size. Its outer atoms shift off their symmetric places, in patterns that lie within 0.02 eV a cell of one another. The film is taken to be this form of the crystal, though it may grow in another, or be amorphous.", "method": "Plane-wave PAW DFT in our DFT code. rev-vdW-DF2 made the structures and vibrations, from starts that learned potentials proposed, and r²SCAN+rVV10, optB88-vdW and RPBE are single points on those structures. optB88-vdW is close kin to rev-vdW-DF2, so their agreement shows little, and RPBE has no dispersion, so it binds large fragments too weakly. A star marks what is adsorbed. Each fragment is alone in its cell on a clean face, where a film that grows is crowded and rough. Energies are electronic, with no zero-point energy unless they say so. The slab is Mo24Si60, with its lowest 48 atoms held, in a cell of 1.24 nm² by 25 Å, with a dipole correction. Its k-mesh is 2×2 shifted for structures and 3×3 for energies, which are extrapolated from a Gaussian smearing of 0.2 eV. Each energy had a search for lower electronic states. rev-vdW-DF2's also tested for a magnet, and the other methods have spin only where it found one. Wavenumbers are with the slab held still, so by the reduced mass the stretch of a bond to one of its atoms is too low, by up to about half where that atom is much the lighter. Reactants and products are each at their lowest found, and apart, from runs that aren't among those timed here. Atoms count as bonded within 1.22 times the sum of their covalent radii plus 0.1 Å, and hollows of different stacking aren't told apart.", "search": "The learned potential PET-MAD began 18 scans and 40 guesses with the bonds half made, and refined the lowest, which it also tried at 24 other places. Another learned potential climbed from 32 copies of the lowest tops. DFT tried 3 of the lowest paths, and a lower one may exist. Moves between sites and conformers are taken to be faster than the step. One calculator jumped between all these structures, which is the likely cause of any warning on its trajectory's energy.", "known_errors": ["Against 15 barriers of small molecules on Ru, Rh, Ir and NiAl, derived from measurements (three are those of functionals that match molecular beams, one of them RPBE), the mean absolute error was 0.41 eV (46% of the mean size) in rev-vdW-DF2, 0.50 (55%) in r²SCAN+rVV10, 0.35 (39%) in optB88-vdW and 0.16 (18%) in RPBE. On average rev-vdW-DF2 put the 7 from the gas 0.56 eV (77%) too low, the 5 splittings on the surface 0.29 eV (31%) too low and the 3 recombinations 0.28 eV (22%) too high. In rev-vdW-DF2, 29 differences between them of over 0.2 eV (0.87 on average) were 58% off, and 86% had the right sign. So rev-vdW-DF2 missed our pass mark (0.2 eV and 25%, with differences under 50% off and 85% right in sign). RPBE met it. Trends between faces are barely tested. No measured case had a halogen, a precursor or a large ligand, or was on Mo or a silicide.", "A random 162 steps were searched again on PET-MAD alone, about three times as hard and from another seed. In rev-vdW-DF2 its top was over 0.1 eV lower (about 14% of a typical barrier) in 24, and that much higher in 11. Only 10 of the lower ones were converged saddles that lead to the products, and those were at most 0.5 eV lower.", "As a test of the program alone, VASP made r²SCAN+rVV10 single points on the same structures for 1099 steps of smaller fragments without spin. Its barriers differed from our DFT code's by a mean 0.004 eV (0.6% of their mean size), and by at most 0.03."], "outcome": "The top is a saddle that was converged on DFT's forces, with a negative curvature along its mode. DFT relaxations from its two sides gave the structures before and after it. Those could stop at 0.05 eV/Å, so either may be a shelf and no true minimum.", "top_above_the_reactants_eV": {"rev-vdW-DF2": 0.68, "r²SCAN+rVV10": 0.77, "optB88-vdW": 0.74, "RPBE": 0.9, "range": "0.22 eV, 28% of their mean size (0.09 eV without RPBE)"}, "reaction_energy_eV": {"rev-vdW-DF2": -0.45, "r²SCAN+rVV10": -0.56, "optB88-vdW": -0.38, "RPBE": -0.3, "range": "0.26 eV, 62% of their mean size (0.18 eV without RPBE)", "signs": "agree"}, "rates": {"about": "By transition-state theory, at kT/h over the highest in free energy of the top and the two sides, with no tunnelling, diffusion or count of equivalent paths. Where two fragments meet, a constant is per site, and is to be multiplied by both coverages. The adsorbate's atoms vibrate harmonically on a rigid slab, with imaginary modes and those under 50 cm⁻¹ raised to that, which understates the entropy of what is loosely bound.", "°C": [200, 300, 400], "forward": {"rev-vdW-DF2_zero_point_change_to_the_top_eV": -0.02, "rev-vdW-DF2_prefactor_over_the_top_at_300_°C_per_s": "7.0e+11", "log10_rate_constant_per_s": {"rev-vdW-DF2": [4.8, 6.1, 6.9], "r²SCAN+rVV10": [3.9, 5.3, 6.3], "optB88-vdW": [4.1, 5.5, 6.5], "RPBE": [2.4, 4.1, 5.3], "range": [2.4, 2.0, 1.6], "range_without_RPBE": [0.9, 0.8, 0.6]}}, "backward": {"rev-vdW-DF2_zero_point_change_to_the_top_eV": 0.01, "rev-vdW-DF2_prefactor_over_the_top_at_300_°C_per_s": "2.9e+12", "log10_rate_constant_per_s": {"rev-vdW-DF2": [0.4, 2.5, 4.0], "r²SCAN+rVV10": [-1.7, 0.7, 2.5], "optB88-vdW": [0.4, 2.5, 4.0], "RPBE": [-0.4, 1.8, 3.4], "range": [2.1, 1.8, 1.5], "range_without_RPBE": [2.1, 1.8, 1.5]}}}, "in_rev-vdW-DF2": {"apart": {"SiH2F*": "Si to 1 Si", "F*": "F to 1 Si", "SiH2*": "Si to 1 Mo and 1 Si"}, "along_the_path": {"before": {"eV_against_the_top_on_the_structures_mesh": -0.07, "parting_F1–Si2_Å": 1.64, "bonded": "Si to 1 Si"}, "top": {"eV_against_the_top_on_the_structures_mesh": 0.0, "parting_F1–Si2_Å": 1.75, "bonded": "F to 1 Si; Si to 2 Si"}, "after": {"eV_against_the_top_on_the_structures_mesh": -0.89, "parting_F1–Si2_Å": 3.43, "bonded": "F to 1 Si; Si to 2 Si"}}, "at_the_top": {"bonds_to_the_slab_Å": {"F1–Si(s)": [2.16], "Si2–Si(s)": [2.39, 2.83]}, "own_bonds_Å": {"F1–Si2": 1.75, "Si2–H3": 1.49, "Si2–H4": 1.49}, "bader_charge_e": -0.23, "bader_charges_e": {"F1": -0.88, "Si2": 1.93, "H3": -0.64, "H4": -0.63}, "work_function_eV": {"clean": 4.58, "with_it": 4.63}, "largest_move_of_a_slab_atom_Å": 0.38, "wavenumbers_cm-1": "63i 84 131 155 281 448 504 702 779 847 2126 2154", "structure_Å": "F1 0.00 0.00 1.90; Si2 -1.14 1.28 1.56; H3 -0.24 2.44 1.82; H4 -2.14 1.03 2.64; Si(s) 0.77 -0.56 -0.04; Si(s) -2.06 0.35 -0.44; Si(s) -2.85 3.00 0.11"}}, "run_times": ["a search for a fragment's poses with the learned potential PET-MAD (88 atoms): 181 s on 16 vCPUs (AMD EPYC).", "a search for a step's saddles with the learned potential PET-MAD (88 atoms): 1,021 s on 16 vCPUs (AMD EPYC).", "rev-vdW-DF2 search for a saddle and its ends in our DFT code, with the learned potential PET-MAD choosing the steps, 2 runs (88 atoms): 439 to 983 s each on 16 vCPUs (AMD EPYC).", "rev-vdW-DF2 relaxation of a slab in our DFT code (84 atoms): 23 s on 16 vCPUs (AMD EPYC).", "rev-vdW-DF2 single point on a slab in our DFT code, with a search for lower electronic states, 3 runs (84 to 88 atoms): 16 to 319 s each on 16 vCPUs (AMD EPYC).", "r²SCAN+rVV10 single point on a slab in our DFT code, with a search for lower electronic states, 2 runs (84 to 88 atoms): 92 to 131 s each on 16 vCPUs (AMD EPYC).", "optB88-vdW single point on a slab in our DFT code, with a search for lower electronic states, 2 runs (84 to 88 atoms): 29 to 44 s each on 16 vCPUs (AMD EPYC).", "RPBE single point on a slab in our DFT code, with a search for lower electronic states, 2 runs (84 to 88 atoms): 41 to 44 s each on 16 vCPUs (AMD EPYC).", "searches for saddles and their ends with a learned potential, and not DFT (88 atoms): 15 s on one shared H100.", "rev-vdW-DF2 force constants of an adsorbate by finite differences in our DFT code (88 atoms): 290 s on 16 vCPUs (AMD EPYC)."]}